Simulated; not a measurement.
{"step": "Co(tmeda)Cl* → CoCl* + tmeda*", "abbreviations": {"tmeda": "tetramethylethylenediamine, C6H16N2"}, "face": "CoAl(110)", "about": "Part of a network of reactions for the thermal atomic layer deposition of CoAl on itself. The slab was cut from the crystal at rev-vdW-DF2's lattice (a = 2.839 Å), and is 6.2 Å thick, with its lowest 50% of atoms held and Al and Co outermost. It's the face that NiAl and RhAl have lowest in rev-vdW-DF2, and its surface energy is 5% above that of CoAl's own lowest, (210), at the middle of the film's range of chemical potentials. In rev-vdW-DF2's tests of this slab with Cl, CO and an adatom, a finer k-mesh than the energies' moved an energy of adsorption by up to 0.02 eV (0.8%), a wider cell (where the site was the same) by 0.006 eV (0.3%), and more held layers by 0.04 eV (1.9%), where the percentages are of those energies' mean size. The clean slab has no moment in rev-vdW-DF2, but r²SCAN+rVV10 has a magnetic state that is 41 meV an atom lower, which isn't used.", "method": "Plane-wave PAW DFT in our DFT code. rev-vdW-DF2 made the structures and vibrations, from starts that learned potentials proposed, and r²SCAN+rVV10, optB88-vdW and RPBE are single points on those structures. optB88-vdW is close kin to rev-vdW-DF2, so their agreement shows little, and RPBE has no dispersion, so it binds large fragments too weakly. A star marks what is adsorbed. Each fragment is alone in its cell on a clean face, where a film that grows is crowded and rough. Energies are electronic, with no zero-point energy unless they say so. The slab is Al56Co56, with its lowest 56 atoms held, in a cell of 1.60 nm² by 25 Å, with a dipole correction. Its k-mesh is 2×2 shifted for structures and 2×2 shifted for energies, which are extrapolated from a Gaussian smearing of 0.2 eV. Each energy had a search for lower electronic states. rev-vdW-DF2's also tested for a magnet, and the other methods have spin only where it found one. Wavenumbers are with the slab held still, so by the reduced mass the stretch of a bond to one of its atoms is too low, by up to about half where that atom is much the lighter. Reactants and products are each at their lowest found, and apart, from runs that aren't among those timed here. Atoms count as bonded within 1.22 times the sum of their covalent radii plus 0.1 Å, and hollows of different stacking aren't told apart.", "search": "The learned potential PET-MAD began 64 scans, and refined the lowest, which it also tried at 24 other places. Another learned potential climbed from 32 copies of the lowest tops. DFT tried 1 of the lowest paths, and a lower one may exist. Moves between sites and conformers are taken to be faster than the step. One calculator jumped between all these structures, which is the likely cause of any warning on its trajectory's energy.", "known_errors": ["Against 15 barriers of small molecules on Ru, Rh, Ir and NiAl, derived from measurements (three are those of functionals that match molecular beams, one of them RPBE), the mean absolute error was 0.41 eV (46% of the mean size) in rev-vdW-DF2, 0.50 (55%) in r²SCAN+rVV10, 0.35 (39%) in optB88-vdW and 0.16 (18%) in RPBE. On average rev-vdW-DF2 put the 7 from the gas 0.56 eV (77%) too low, the 5 splittings on the surface 0.29 eV (31%) too low and the 3 recombinations 0.28 eV (22%) too high. In rev-vdW-DF2, 29 differences between them of over 0.2 eV (0.87 on average) were 58% off, and 86% had the right sign. So rev-vdW-DF2 missed our pass mark (0.2 eV and 25%, with differences under 50% off and 85% right in sign). RPBE met it. Trends between faces are barely tested. No measured case had a halogen, a precursor or a large ligand, or was on Mo or a silicide.", "In all 26 whole reactions that were checked against tabulated enthalpies (of metal halides, carbonyls and RuO₄), all four methods put the way from the gaseous precursor to the film too far uphill, by a mean 1.6 to 1.9 eV a molecule (47% to 57% of the mean size). Their spread doesn't show this error, and how it's shared among the steps is unknown.", "A random 162 steps were searched again on PET-MAD alone, about three times as hard and from another seed. In rev-vdW-DF2 its top was over 0.1 eV lower (about 14% of a typical barrier) in 24, and that much higher in 11. Only 10 of the lower ones were converged saddles that lead to the products, and those were at most 0.5 eV lower.", "As a test of the program alone, VASP made r²SCAN+rVV10 single points on the same structures for 1099 steps of smaller fragments without spin. Its barriers differed from our DFT code's by a mean 0.004 eV (0.6% of their mean size), and by at most 0.03."], "outcome": "On the lowest proposed path DFT couldn't converge this step's saddle, so the barrier is only an estimate, which may be too high or too low. The top is no stationary point: DFT relaxed it with its reacting coordinates held where PET-MAD's path was highest, and with springs on any other bond within the adsorbate that was about to part. Its distances from the slab were held too, as a first relaxation slid away from that point or was otherwise unsound. ", "reaction_energy_eV": {"rev-vdW-DF2": 0.16, "optB88-vdW": 0.15, "RPBE": 0.12, "signs": "agree"}, "in_rev-vdW-DF2": {"apart": {"Co(tmeda)Cl*": "Co to 2 Al and 1 Co; Cl to 1 Co", "CoCl*": "Co to 2 Al and 2 Co", "tmeda*": "N to 1 Al (×2)"}, "at_the_top": {"bonds_to_the_slab_Å": {"Co1–Co(s)": [2.21, 2.28], "Co1–Al(s)": [2.59, 2.6], "N17–Al(s)": [2.32]}, "own_bonds_Å": {"C2–N6": 1.47, "N6–C7": 1.46, "N6–C11": 1.47, "C11–C14": 1.53, "C14–N17": 1.49, "N17–C18": 1.48, "N17–C22": 1.47, "Co1–Cl26": 2.17}, "bader_charge_e": -0.66, "bader_charges_e": {"Co1": 0.02, "C2": 0.32, "N6": -0.94, "C7": 0.33, "C11": 0.31, "C14": 0.28, "N17": -1.06, "C18": 0.26, "C22": 0.28, "Cl26": -0.59}, "work_function_eV": {"clean": 5.01, "with_it": 4.33}, "d_band_centre_of_the_bonded_atoms_when_clean_eV": -0.72, "moment_of_the_cell_μB": 3.56, "largest_move_of_a_slab_atom_Å": 0.18, "wavenumbers_cm-1": "7i 37 63 84 86 106 108 110 132 142 160 178 191 207 229 243 267 290 335 345 356 387 392 428 446 487 526 789 801 865 953 973 993 1025 1031 1046 1052 1077 1110 1128 1151 1166 1209 1237 1254 1297 1315 1329 1372 1379 1383 1395 1402 1407 1409 1423 1432 1434 1439 1448 1453 1465 2580 2756 2822 2840 2856 2863 2889 2897 2902 2948 2992 3003 3007 3008 3038 3049", "structure_Å": "Co1 0.00 0.00 1.60; C2 -0.72 -1.53 4.86; H3 -0.85 -0.46 5.03; H4 0.36 -1.75 4.96; H5 -1.27 -2.11 5.63; N6 -1.16 -1.91 3.51; C7 -0.84 -3.32 3.29; H8 -1.25 -3.66 2.33; H9 0.25 -3.46 3.26; H10 -1.27 -3.97 4.08; C11 -2.59 -1.66 3.31; H12 -2.85 -1.98 2.28; H13 -3.20 -2.27 4.01; C14 -2.86 -0.16 3.47; H15 -1.90 0.36 3.38; H16 -3.28 0.08 4.46; N17 -3.75 0.44 2.43; C18 -3.56 1.90 2.50; H19 -4.14 2.40 1.67; H20 -3.98 2.33 3.43; H21 -2.49 2.16 2.45; C22 -5.16 0.13 2.71; H23 -5.82 0.60 1.95; H24 -5.32 -0.96 2.69; H25 -5.46 0.52 3.70; Cl26 0.49 1.28 3.28; Al(s) -1.21 1.63 -0.04; Al(s) 1.12 -1.75 0.06; Co(s) -1.20 -0.87 -0.14; Co(s) 1.11 0.74 -0.16; Al(s) -3.52 -0.06 0.18"}}, "notes": ["Whatever has over nine atoms other than H is in a wider cell than the rest. Each energy is taken against its own cell's clean slab."], "doubts": ["Some of these results are doubtful; see the notes after them."], "notes_on_the_results": {"doubts": ["Co(tmeda)Cl* has a moment, but r²SCAN+rVV10 would make the whole slab a magnet. So that method ran without spin, and its energy includes rev-vdW-DF2's change with spin, of -0.22 eV.", "CoCl* has a moment, but r²SCAN+rVV10 would make the whole slab a magnet. So that method ran without spin, and its energy includes rev-vdW-DF2's change with spin, of -0.49 eV.", "CoCl* had the program's warning on its electronic state: lower energy magnetic state.", "The top has a moment, but r²SCAN+rVV10 would make the whole slab a magnet. So that method ran without spin, and its energy includes rev-vdW-DF2's change with spin, of -0.54 eV."]}, "run_times": ["a search for a fragment's poses with the learned potential PET-MAD (138 atoms): 2,057 s on 16 vCPUs (Intel Xeon).", "a search for a step's saddles with the learned potential PET-MAD (138 atoms): 5,192 s on 16 vCPUs (AMD EPYC).", "rev-vdW-DF2 search for a saddle and its ends in our DFT code, with the learned potential PET-MAD choosing the steps (138 atoms): 8,544 s on 16 vCPUs (Intel Xeon).", "rev-vdW-DF2 relaxation of a slab in our DFT code (112 atoms): 90 s on 16 vCPUs (AMD EPYC).", "rev-vdW-DF2 single point on a slab in our DFT code, with a search for lower electronic states, 4 runs (112 to 138 atoms): 39 to 1,144 s each on 16 vCPUs (AMD EPYC).", "r²SCAN+rVV10 single point on a slab in our DFT code, with a search for lower electronic states, 2 runs (112 to 138 atoms): 229 to 620 s each on 16 vCPUs (AMD EPYC, Intel Xeon).", "optB88-vdW single point on a slab in our DFT code, with a search for lower electronic states, 2 runs (112 to 138 atoms): 59 to 2,030 s each on 16 vCPUs (AMD EPYC, Intel Xeon).", "RPBE single point on a slab in our DFT code, with a search for lower electronic states, 2 runs (112 to 138 atoms): 37 to 1,042 s each on 16 vCPUs (AMD EPYC).", "searches for saddles and their ends with a learned potential, and not DFT (138 atoms): 26 s on one shared H100.", "rev-vdW-DF2 relaxation of a held top in our DFT code, with the learned potential PET-MAD choosing the steps (138 atoms): 467 s on 16 vCPUs (Intel Xeon).", "rev-vdW-DF2 force constants of an adsorbate by finite differences in our DFT code, 5 runs (138 atoms): 1,229 to 1,880 s each on 16 vCPUs (AMD EPYC, Intel Xeon)."]}